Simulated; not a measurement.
{"formula": "Ag2ZnAlF7", "space_group": "Imma", "property": "large polarons", "method": {"name": "r²SCAN, by Fröhlich's model and Feynman's solution of it, from the band masses, the Born charges and the vibrations at Γ", "program": "dft", "known_error": "In our tests on six simple semiconductors and halides, the electrons' coupling lay within 20% of the value that follows from measurements in five (listed by Devreese, arXiv:cond-mat/0004497) and was half of it in CuCl (whose measured phonon we took from memory), and holes, edges of d or f bands and compounds of Pb, Bi or Po weren't tested."}, "notes": ["The remaining notes are on the crystal's structure and ground state.", "r²SCAN puts Cu's and Ag's filled d levels too high, so such a compound's gap is typically 1 to 2 eV too narrow, and can close."], "values": {"electron_frohlich_coupling": null, "electron_polaron_binding_meV": null, "electron_polaron_mass_m_e": null, "hole_frohlich_coupling": null, "hole_polaron_binding_meV": null, "hole_polaron_mass_m_e": null, "mean_longitudinal_polar_phonon_meV": null}, "structure": {"cell": {"a": 7.204, "b": 10.119, "c": 7.611}, "sites": [["Ag", "4a", 0, 0, 0], ["Ag", "4c", 0.25, 0.25, 0.25], ["Zn", "4d", 0.25, 0.25, 0.75], ["Al", "4b", 0, 0, 0.5], ["F", "4e", 0, 0.25, 0.8639], ["F", "8h", 0, 0.0868, 0.2893], ["F", "16j", 0.1801, 0.1105, 0.5718]], "relaxed_in": "r²SCAN", "starting_structure": "a calculated one from the Materials Cloud three-dimensional crystals database, as copied in the data set Massive Atomic Diversity"}, "ground_state": {"method": "r²SCAN", "program": "dft", "energy_above_hull_meV_per_atom": 1, "magnetic_order": "none"}, "notes_on_the_results": {"notes": ["A vibration at Γ is too near zero to tell whether the crystal would distort. It lies at 16i cm⁻¹, and its kinetic energy is 100% F. The model can't be solved with that vibration. ε∞, which doesn't depend on the vibrations, is 2.51."]}, "run_times": {"this_property": ["r²SCAN DFPT Γ-point phonons, permittivity and Born charges with their ground state (22 atoms, 72 k-points, further k-points of its own for the field's response): 2.7 min on 16 vCPUs (AMD EPYC).", "r²SCAN single point with band energies, 2 runs (22 atoms, 45 k-points): 13 s (bands at 56 k-points) and 14 s (bands at 105 k-points) on 16 vCPUs (AMD EPYC).", "Together these used 50 vCPU-minutes."]}}